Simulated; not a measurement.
{"formula": "SrMgSbI", "space_group": "R-3m", "property": "band gap under pressure", "method": {"name": "r²SCAN+rVV10, from cells of slightly less and more volume with the shape and atoms relaxed, at 0 K", "program": "dft", "known_error": "In our tests of r²SCAN on nine mostly stiff crystals without moments, the gap's dE/d ln V was on average 1.0 eV from the measured one and its dE/dP 7 meV per GPa, though a soft crystal's error per GPa can be many times that."}, "notes": ["Its molecules, chains or layers are only weakly bound to one another, so the modulus, and any slope per GPa, is rough.", "The slopes leave out spin–orbit coupling, which can change them.", "The remaining notes are on the crystal's structure and ground state.", "The gap in r²SCAN+rVV10 is typically 20 to 30% too narrow, by our tests.", "With spin–orbit coupling a gap in r²SCAN+rVV10 is usually too narrow, so it needn't be nearer the real one than the gap without."], "caution": "Some of these results are doubtful; see the notes after them.", "structure": {"cell": {"a": 4.714, "c": 44.465}, "sites": [["Sr", "6c", 0, 0, 0.0882], ["Mg", "6c", 0, 0, 0.3109], ["Sb", "6c", 0, 0, 0.376], ["I", "6c", 0, 0, 0.2044]], "relaxed_in": "r²SCAN+rVV10", "starting_structure": "a calculated one from the Alexandria database"}, "values": {"gap_slope_with_pressure_meV_per_GPa": -26.5, "gap_slope_with_log_volume_eV": 0.56, "least_direct_gap_slope_with_log_volume_eV": -1.66, "hydrostatic_bulk_modulus_GPa": 21.1}, "ground_state": {"method": "r²SCAN+rVV10", "program": "dft", "energy_above_hull_meV_per_atom": 8, "band_gap_eV": 1.8, "band_gap_with_spin_orbit_eV": 1.6, "magnetic_order": "none"}, "notes_on_the_results": {"notes": ["With 2% less and more volume (steps of 0.02 in ln V), and the shape and atoms relaxed, the pressure changes by +0.47 and −0.37 GPa, which is a bulk modulus of 21.1 GPa. Each 1% of volume changes a by 0.19% and c by 0.61%.", "The r²SCAN+rVV10 gap changes by −11 meV when squeezed and by +11 meV when stretched, so dE/d ln V is 0.56 eV and dE/dP is −26.5 meV per GPa.", "The least direct gap changes by +32 meV when squeezed and by −35 meV when stretched, so its dE/d ln V is −1.66 eV and its dE/dP is 78.4 meV per GPa.", "A slope of under 1 eV in the volume is within the method's error, so even its sign is unsure."]}, "run_times": {"this_property": ["r²SCAN+rVV10 relaxation in a fixed cell, 5 runs (8 atoms, 128 k-points): from 4 s (1 step) to 17 s (5 steps) on 16 vCPUs, summing to 53 s.", "r²SCAN+rVV10 single point with band energies, 3 runs (8 atoms, 49 k-points, bands at 25 k-points): 5 s each on 4 vCPUs (AMD EPYC), summing to 15 s.", "Together these used 15 vCPU-minutes."]}}